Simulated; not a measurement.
{"formula": "ZrFeCoGe2", "space_group": "I-4m2", "property": "magnetic ordering temperature, exchange couplings and magnons", "method": {"name": "r²SCAN linear response, with a classical Monte Carlo", "program": "The DFT code and UppASD 6.0.2"}, "notes": ["The spins are turned slightly, with all the electrons free to relax, and the energy is mapped on E = −Σ J e·e over pairs of unit vectors, so a positive J favours parallel spins.", "The Curie–Weiss temperature is much rougher than an ordering temperature, and can have the wrong sign where couplings compete.", "A coupling's neighbours are the number of such pairs that an atom of its first site has, on average.", "The remaining notes are on the crystal's structure and ground state.", "r²SCAN puts the magnetic metals Cr, Fe and Co too low in energy beside many of their compounds, so one that has been made can seem unstable, most of all where that element is among its competing phases.", "r²SCAN can give a metal moments that are too large, or that the real one lacks, and can choose the wrong order."], "caution": "Some of these results are doubtful; see the notes after them.", "structure": {"cell": {"a": 3.764, "c": 10.661}, "sites": [["Zr", "2a", 0, 0, 0], ["Fe", "2c", 0, 0.5, 0.25], ["Co", "2d", 0, 0.5, 0.75], ["Ge", "4e", 0, 0, 0.3873]], "relaxed_in": "r²SCAN", "starting_structure": "a calculated one from the Alexandria database"}, "values": {"neel_temperature_K": 775, "mean_field_temperature_K": 1290, "curie_weiss_temperature_K": 677, "model_keeps_the_order": true, "magnon_bandwidth_meV": 749, "fastest_magnon_speed_km_per_s": 22, "slowest_magnon_speed_km_per_s": 15, "mean_spins_with_what_they_induce_μB": {"Fe": 2.86, "Co": 1.32}, "chief_couplings": [{"pair": "Fe–Co", "distance_Å": 2.66, "neighbours": 4, "spins": "parallel", "J_meV": 83.8}, {"pair": "Fe–Co", "distance_Å": 6.53, "neighbours": 8, "spins": "opposed", "J_meV": 5.8}, {"pair": "Fe–Fe", "distance_Å": 3.76, "neighbours": 4, "spins": "parallel", "J_meV": -3.0}, {"pair": "Fe–Fe", "distance_Å": 5.96, "neighbours": 8, "spins": "opposed", "J_meV": -9.0}, {"pair": "Co–Co", "distance_Å": 3.76, "neighbours": 4, "spins": "parallel", "J_meV": -2.6}, {"pair": "Co–Co", "distance_Å": 5.96, "neighbours": 8, "spins": "opposed", "J_meV": -6.4}]}, "ground_state": {"method": "r²SCAN", "program": "dft", "energy_above_hull_meV_per_atom": 124, "magnetic_order": "antiferromagnetic"}, "notes_on_the_results": {"notes": ["In this calculation it is a metal.", "All of one atom's couplings add up to: Fe +365, Co +301 meV. In such a sum each counts as positive where it favours this order. The model fades them out between 12 and 24 Å, and each sum is of the faded ones, though the chief couplings are given whole. In the model, parallel spins lie 24 meV per spin above this order, with the structure held.", "In the model this order is stable against every small turn, so no spiral, canting or other order lies lower.", "The magnons are from linear spin-wave theory without anisotropy. The higher magnons would be broadened by the electrons' spin flips.", "The response is on a k-mesh of 845 points, with a smearing of 0.1 eV.", "A metal's distant couplings converge slowly. In our test on 142 metals of up to 16 atoms, by the force theorem, a k-mesh 1.5 times as fine, with the couplings faded out by 36 Å, changed the mean-field temperature by a median 1%. It changed those stiffnesses and magnon speeds that we would give as values by a median 3%, and one in ten by over 14%, and it reversed the order's stability against small turns in 9 of the metals."]}, "run_times": {"this_property": ["r²SCAN single point (10 atoms, 100 k-points, spin-polarised, light settings): 18 s on 4 vCPUs (Intel Xeon).", "r²SCAN single point with exchange couplings (10 atoms, 845 k-points, spin-polarised): 11 min on 16 vCPUs (Intel Xeon).", "UppASD, classical Heisenberg Monte Carlo temperature scan with the model's ground state and spin waves (4 spins and 3,128 couplings per cell, supercells of some thousands of spins): 9.0 min on 4 vCPUs (AMD EPYC).", "Together these used 3.4 vCPU-hours."]}}